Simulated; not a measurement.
{"formula": "K2HfTiO5", "space_group": "Cmc2_1", "property": "electric field gradients and quadrupole couplings", "method": {"name": "r²SCAN", "program": "dft", "known_error": "In our tests on 74 crystals, 83 quadrupole couplings of various elements lay typically 10% from the measured ones, and within 25% four times in five, though small ones can be far off."}, "notes": ["The gradients are for atoms at rest. Vzz is the tensor's principal value of largest size. A coupling is the size of eQVzz/h, for the isotope's tabulated quadrupole moment Q (Stone, IAEA, INDC(NDS)-0833, 2021). A site's number counts its element's sites in the structure's order.", "Spin–orbit coupling is left out, which can move the gradients at and beside Hf. In our tests it moved some heavy elements' by next to nothing, and Bi's in Bi₂Se₃ by over half.", "The remaining notes are on the crystal's structure and ground state.", "In a wide-gap oxide of Ti, V, Nb, Ta, Mo or W, the gap in r²SCAN is typically 0 to 15% below the measured edge of absorption, by our tests."], "caution": "Some of these results are doubtful; see the notes after them.", "values": {"sites": {"K1": {"Vzz_1e21_V_per_m2": -3.91, "asymmetry": 0.75, "isotope": "39K", "quadrupole_coupling_size_MHz": 5.7, "highest_NQR_line_MHz": 3.11}, "K2": {"Vzz_1e21_V_per_m2": 1.96, "asymmetry": 0.36, "isotope": "39K", "quadrupole_coupling_size_MHz": 2.85, "highest_NQR_line_MHz": 1.46}, "Hf": {"Vzz_1e21_V_per_m2": 20.3, "asymmetry": 0.89, "isotope": "177Hf", "quadrupole_coupling_size_MHz": 1651, "highest_NQR_line_MHz": 324}, "Ti": {"Vzz_1e21_V_per_m2": -2.89, "asymmetry": 0.71, "Vzz_axis": "towards a neighbouring O", "isotope": "49Ti", "quadrupole_coupling_size_MHz": 17.2, "highest_NQR_line_MHz": 3.5}, "O1": {"Vzz_1e21_V_per_m2": -2.9, "asymmetry": 0.39, "isotope": "17O", "quadrupole_coupling_size_MHz": 1.8, "highest_NQR_line_MHz": 0.524}, "O2": {"Vzz_1e21_V_per_m2": 1.85, "asymmetry": 0.69, "isotope": "17O", "quadrupole_coupling_size_MHz": 1.15, "highest_NQR_line_MHz": 0.32}, "O3": {"Vzz_1e21_V_per_m2": -1.7, "asymmetry": 0.09, "isotope": "17O", "quadrupole_coupling_size_MHz": 1.05, "highest_NQR_line_MHz": 0.315}, "O4": {"Vzz_1e21_V_per_m2": -1.03, "asymmetry": 0.78, "isotope": "17O", "quadrupole_coupling_size_MHz": 0.635, "highest_NQR_line_MHz": 0.174}, "O5": {"Vzz_1e21_V_per_m2": 0.53, "asymmetry": 0.97, "isotope": "17O", "quadrupole_coupling_size_MHz": 0.328, "highest_NQR_line_MHz": 0.087}}}, "structure": {"cell": {"a": 3.284, "b": 12.746, "c": 13.012}, "sites": [["K", "4a", 0, 0.0739, 0], ["K", "4a", 0, 0.1694, 0.3837], ["Hf", "4a", 0, 0.2226, 0.6504], ["Ti", "4a", 0, 0.4819, 0.2324], ["O", "4a", 0, 0.0499, 0.6624], ["O", "4a", 0, 0.2753, 0.0489], ["O", "4a", 0, 0.317, 0.2481], ["O", "4a", 0, 0.3755, 0.6833], ["O", "4a", 0, 0.4936, 0.8627]], "relaxed_in": "r²SCAN", "starting_structure": "a calculated one from the Alexandria database"}, "ground_state": {"method": "r²SCAN", "program": "dft", "energy_above_hull_meV_per_atom": 62, "magnetic_order": "none"}, "notes_on_the_results": {"notes": ["Where the asymmetry is near 1, Vzz's sign and axis say little."]}, "run_times": {"this_property": ["r²SCAN single point with electric field gradients (18 atoms, 160 k-points): 72 s on 4 vCPUs (Intel Xeon)."]}}